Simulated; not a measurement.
{"formula": "Li3Mn2PuS6", "space_group": "C2/m", "property": "magnetic ground state among collinear orders", "method": {"name": "r²SCAN", "program": "dft", "known_error": "On compounds of Ce, Yb and the actinides in our tests, it told rightly whether a magnet has a net moment or is an antiferromagnet in 29 of 41, and gave moments to 30 of 43 that have no magnetic order."}, "notes": ["The moments are spins alone, and a site's is that within a sphere whose radius is about 0.4 of its atom's shortest bond.", "A label such as S1 counts that element's sites, in the structure's order.", "The values with spin–orbit coupling rest on a further run, with no atom moved and the spins started along c. All the others leave it out. A small change in an actinide's spin doesn't show that the coupling matters little.", "The polarisation is averaged over about 0.1 eV.", "A partly filled 5f shell has several states in r²SCAN, and a calculation can end in one that is up to 0.1 eV per atom above the lowest, with another gap and another ranking of the magnetic orders.", "The moments on plutonium are the spins alone, without the orbital moment, which opposes the spin and is usually as large or larger. The real moments on plutonium, and their order, may be quite different, or they may vanish. With five 5f electrons plutonium's real moment is about 1 μB at most, and with six it is zero, so a larger spin here doesn't mean a larger real moment.", "Without a U, r²SCAN can turn an insulating sulfide or selenide with moments into a metal, as r²SCAN did GaV₄S₈ in our tests, though most such metals had no gap in HSE06 either.", "r²SCAN can give a metal moments that are too large, or that the real one lacks, and can choose the wrong order."], "caution": "Some of these results are doubtful; see the notes after them.", "structure": {"cell": {"a": 6.327, "b": 11.203, "c": 6.432, "beta": 108.65}, "sites": [["Li", "2a", 0, 0, 0], ["Li", "4g", 0, 0.3321, 0], ["Mn", "4h", 0, 0.1651, 0.5], ["Pu", "2d", 0, 0.5, 0.5], ["S", "4i", 0.2337, 0, 0.7461], ["S", "8j", 0.2395, 0.1751, 0.2636]], "relaxed_in": "r²SCAN", "starting_structure": "a calculated one from the Alexandria database"}, "values": {"magnetic_order": "ferromagnetic", "kind_of_order_is_decided_in_this_method": true, "net_moment_μB_per_formula_unit": 13.0, "magnetisation_T": 0.7, "site_moments_μB": {"Mn": 4.04, "Pu": 4.21, "S1": -0.04, "S2": -0.05}, "spin_polarisation_at_fermi_level_percent": 100, "whole_band_gap_of_the_insulating_spin_eV": 2.47, "with_spin_orbit": {"sizes_of_spin_moments_μB": {"Mn": 4.05, "Pu": 3.95}, "net_spin_moment_μB_per_formula_unit": 12.84}, "without_it_on_the_same_k_points": {"sizes_of_spin_moments_μB": {"Mn": 4.04, "Pu": 4.21}, "net_spin_moment_μB_per_formula_unit": 13.0}, "list_of_orders": [{"order": "parallel spins", "energy_meV_per_magnetic_atom": 0}, {"order": "spins opposed in none of the Mn–Pu pairs at 3.66 Å, none of the Mn–Mn pairs at 3.69 Å, none of the Mn–Pu pairs at 3.75 Å and 1/3 of the Mn–Mn pairs at 6.43 Å", "energy_meV_per_magnetic_atom": 11.5}, {"order": "spins opposed in none of the Mn–Pu pairs at 3.66 Å, 2/3 of the Mn–Mn pairs at 3.69 Å, all of the Mn–Pu pairs at 3.75 Å and all of the Mn–Mn pairs at 6.43 Å", "energy_meV_per_magnetic_atom": 20}, {"order": "Mn opposed to Pu (spins opposed in all of the Mn–Pu pairs at 3.66 Å, none of the Mn–Mn pairs at 3.69 Å, all of the Mn–Pu pairs at 3.75 Å and none of the Mn–Mn pairs at 6.43 Å)", "energy_meV_per_magnetic_atom": 34}]}, "ground_state": {"method": "r²SCAN", "program": "dft", "energy_above_hull_meV_per_atom": 19}, "notes_on_the_results": {"notes": ["By their coarse meshes of k-points, the list's energies can be several meV off.", "This is the lowest state found from 17 collinear starts. The list's distances and energies, per Mn or Pu atom, are from rougher runs with fewer k-points, on the structure relaxed from parallel spins. With the two compared states relaxed and with the full k-points, the best other state lies 11.1 meV per Mn or Pu atom higher. The list leaves out further states, from +21 up.", "It is a half-metal, with its gap in the minority spin. r²SCAN puts the filled 5f levels of plutonium too high and the empty ones too low, which can close a gap, and then makes its magnetic order and spin polarisation unreliable.", "Spin–orbit coupling takes the ground state's density of states at the Fermi level from 0.31 to 0.44 per eV per atom."]}}